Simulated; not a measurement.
{"formula": "Li6US6", "space_group": "R-3m", "property": "relaxed structure and formation energy", "method": {"name": "r²SCAN", "program": "dft", "known_error": "On compounds of Pa to Cm in our tests, with or without rVV10, it missed over 50 measured formation enthalpies by 0.07 to 0.08 eV per atom and 147 volumes by 2.2% on average. Its competing phases and elements may have used any of our builds. Put on one zero, their energies agreed within 0.13 meV per atom in nine of ten, but about one magnetic run in fifty ended in another state."}, "notes": ["A learned potential took the relaxation's first steps, and DFT finished it. No distortion of lower symmetry was looked for, except any that an order of spins or orbitals brings, so the crystal may be unstable against one.", "The values with spin–orbit coupling rest on a further run, with no atom moved. All the others leave it out. With Pa to Cm we haven't tested the coupling's effect on the formation energy against measurement, and it can differ much between functionals and between programs.", "The hull is built from a list of measured and predicted phases of these elements, in the same method. Most of those were relaxed by a learned potential and then loosely by DFT, which in a few left the potential's cell as it was.", "In our tests the cohesive energies of Th to Cm missed by up to 1 eV per atom.", "The formation energy is relative to bcc Li, α-U and orthorhombic S₈.", "Our list of phases has no other structure of this formula, so none was compared.", "Uranium has no stable isotope, so this crystal is radioactive.", "With spin–orbit coupling a gap in r²SCAN is usually too narrow, so it needn't be nearer the real one than the gap without."], "values": {"formation_energy_eV_per_atom": -1.454, "energy_above_hull_meV_per_atom": 51, "cohesive_energy_eV_per_atom": 3.97, "band_gap_eV": 0.93, "gap_is_direct": false, "least_direct_gap_eV": 0.96, "density_g_per_cm3": 2.77, "volume_Å3_per_atom": 21.75, "magnetic_order": "none", "formation_energy_with_spin_orbit_eV_per_atom": -1.469, "band_gap_with_spin_orbit_eV": 0.77, "least_direct_gap_with_spin_orbit_eV": 0.77, "dimensions_of_bonding": 3, "is_polar": false, "nearest_neighbours_Å": {"Li–S": 2.44, "U–S": 2.56}, "neighbours": {"Li": "4 S (2 at 2.44 and 2 at 2.47 Å) [LiS₄, with angles of 93, 98, 102 and 134°]", "U": "6 S at 2.56 Å [US₆ octahedron]", "S": "4 Li (2 at 2.44 and 2 at 2.47 Å) and 1 U at 2.56 Å"}, "shortest_distances_of_other_pairs_Å": {"Li–Li": 3.1, "Li–U": 3.52}, "lowest_mixture_of_other_formulas": [{"formula": "Li3US4", "space_group": "P2/c", "share_of_atoms": 0.615, "formation_energy_eV_per_atom": -1.596, "structure_is_by_analogy": true}, {"formula": "Li2S", "space_group": "Fm-3m", "share_of_atoms": 0.346, "formation_energy_eV_per_atom": -1.511, "structure_is_from": "the Materials Project"}, {"formula": "S", "share_of_atoms": 0.038}], "energy_above_that_mixture_meV_per_atom": 51}, "structure": {"cell": {"a": 10.267, "c": 9.29}, "sites": [["Li", "18f", 0.3431, 0, 0], ["U", "3a", 0, 0, 0], ["S", "18h", 0.12, 0.88, 0.153]], "relaxed_in": "r²SCAN", "before_relaxation": {"source": "a calculated one, made by putting other elements into a structure from the Materials Project or the Crystallography Open Database and relaxing it with the learned potential PET-OMat", "space_group": "R-3m", "cell": {"a": 10.282, "c": 9.332}, "sites": [["Li", "18f", 0.3433, 0, 0], ["U", "3a", 0, 0, 0], ["S", "18h", 0.12, 0.88, 0.1526]]}}, "notes_on_the_results": {"notes": ["Through its 4 S, Li shares edges with 3 Li and 1 U, and corners with 6 Li (Li–S–Li 92 to 138°) and 2 U. Through its 6 S, U shares edges with 6 Li, and corners with 12 Li.", "No moments survive from a start with parallel spins.", "The band gap is indirect, from Γ to the zone-boundary point k = (0, 1, 0.5). The least direct gap lies at Γ. Here k is in the reciprocal axes of the conventional cell.", "At its size, the gap in r²SCAN is typically 20 to 40% too narrow, by our tests, and can be under half the real one."]}, "run_times": {"relaxation_and_ground_state": ["The learned potential PET-OMat, first guess at the structure, which DFT may not use (13 atoms): 7 s on 4 vCPUs (AMD EPYC).", "r²SCAN single point, 4 runs (13 atoms): from 8 s (54 k-points) to 14 s (54 k-points, spin-polarised) on 4 vCPUs (AMD EPYC), summing to 48 s.", "r²SCAN relaxation (13 atoms, 80 k-points, 5 steps): 29 s on 4 vCPUs (AMD EPYC).", "r²SCAN single point with band energies (13 atoms, 100 k-points, bands at 67 k-points): 9 s on 16 vCPUs (AMD EPYC).", "r²SCAN single point with band energies (13 atoms, 100 k-points, bands at 12 k-points): 10 s on 4 vCPUs (AMD EPYC).", "r²SCAN+SOC single point with band energies, 2 runs (13 atoms, 54 k-points): 7 s (with a search for the band edges over many further k-points) and 8 s (bands at 9 k-points) on 16 vCPUs (AMD EPYC).", "Together these used 13 vCPU-minutes."]}}